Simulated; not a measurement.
{"formula": "RbCd(SCN)3", "space_group": "P2_1/c", "property": "refractive index and optical absorption", "method": {"name": "r²SCAN by independent particles, moved to HSE06's gap, without excitons, local fields, phonons or spin–orbit coupling", "program": "dft", "known_error": "In our tests on 54 crystals with direct gaps over 1.2 eV, it missed the refractive index measured below the gap by 3% on average, while Abbe numbers were about a quarter too high, and absorption near the edge was often only half the measured."}, "notes": ["Local fields, which are strong in a molecule or a molecular ion, would lower the index most along its bonds, and can halve the birefringence.", "The remaining notes are on the crystal's structure and ground state.", "The gap in r²SCAN is typically 20 to 30% too narrow, by our tests."], "structure": {"cell": {"a": 5.72, "b": 13.397, "c": 13.663, "beta": 111.79}, "sites": [["Rb", "4e", 0.0953, 0.2126, 0.2138], ["Cd", "2a", 0, 0, 0], ["Cd", "2d", 0.5, 0, 0.5], ["C", "4e", 0.0685, 0.5956, 0.0905], ["C", "4e", 0.356, 0.5536, 0.7437], ["C", "4e", 0.4914, 0.6278, 0.4918], ["N", "4e", 0.1058, 0.0567, 0.3999], ["N", "4e", 0.2651, 0.4973, 0.6742], ["N", "4e", 0.284, 0.5977, 0.46], ["S", "4e", 0.2233, 0.1729, 0.9666], ["S", "4e", 0.3063, 0.6541, 0.0785], ["S", "4e", 0.4823, 0.6313, 0.8413]], "relaxed_in": "r²SCAN", "starting_structure": "a measured one from the Crystallography Open Database"}, "values": {"refractive_index_at_long_wavelengths": 1.83, "electronic_permittivity": 3.34, "refractive_index_at_589_nm": 1.88, "refractive_index_at_589_nm_by_polarisation": {"at 8° from c": 1.8, "along b": 1.81, "nearly perpendicular to the bc plane": 2.02}, "birefringence_at_long_wavelengths": 0.2, "birefringence_at_589_nm": 0.221, "abbe_number": 23, "onset_of_direct_absorption_at_1_per_μm_eV": 4.63, "onset_above_band_gap_eV": 0.15, "onset_of_direct_absorption_at_10_per_μm_eV": 5.08, "direct_absorption_at_589_nm_per_μm": 0, "efficiency_of_an_ideal_solar_cell_0.5_μm_thick_by_direct_absorption_percent": 0.0}, "ground_state": {"method": "r²SCAN", "program": "dft", "energy_above_hull_meV_per_atom": 202, "magnetic_order": "none"}, "notes_on_the_results": {"notes": ["Every transition is moved up by 0.71 eV, which makes the least direct gap 4.48 eV, as in HSE06. That is also its band gap.", "The transition across r²SCAN's least direct gap, at Γ, is forbidden or nearly so: its Kane energy 2|p|²/m is under 0.01 eV. The first transition at that point whose mean Kane energy is 1 eV or more lies 0.84 eV higher.", "Some polarisation reaches 1 per μm at 4.59 eV, and at 4.72 eV all of them do, a spread of 0.12 eV. The first polarisation lies nearly perpendicular to the bc plane and the last along b, 90° apart.", "Up to 11 eV, the mean ε₂, smoothed by 0.1 eV, has a peak of 6.4 at 6.7 eV.", "The onsets share the error of HSE06's gap. In our tests on crystals other than halides to which it gave 4 to 6 eV, HSE06 missed 14 measured band gaps by 0.4 eV on average, nearly always too narrow, and 28 edges of absorption by as much, either way."]}, "run_times": {"this_property": ["HSE06 single point with band energies (44 atoms, 6 k-points, bands at 7 k-points): 39 s on 32 vCPUs (Intel Xeon).", "r²SCAN single point with independent-particle optics (44 atoms, 20 k-points, 329 bands, k·p interpolation between the k-points): 82 s on 16 vCPUs (Intel Xeon).", "r²SCAN single point with independent-particle optics (44 atoms, 20 k-points, 1 k-point for the optics, 93 empty bands): 32 s on 16 vCPUs (Intel Xeon).", "Together these used 51 vCPU-minutes."]}}